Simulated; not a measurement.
{"formula": "Zr3Cu2Zn7", "space_group": "R-3m", "property": "electric field gradients and quadrupole couplings", "method": {"name": "r²SCAN", "program": "dft", "known_error": "In our tests on 74 crystals, none a known magnet or with a U, 83 quadrupole couplings lay typically 10% from the measured ones, but small ones can be far off, and in four salts with nearly degenerate d orbitals Fe's Mössbauer splittings were mostly 1.6 to 3 times too large."}, "notes": ["The gradients are for atoms at rest. Vzz is the tensor's principal value of largest size. A coupling is the size of eQVzz/h, for the isotope's tabulated quadrupole moment Q (Stone, IAEA, INDC(NDS)-0833, 2021). A site's number counts its element's sites in the structure's order.", "The gradients are those of the magnetic state, whose order, uneven filling of the orbitals or slight distortion can give a site a gradient or an asymmetry that the structure's symmetry forbids. Where it makes a site's atoms differ, the largest is given. An NQR line leaves out the hyperfine field of that order, which would split it.", "The remaining notes are on the crystal's structure and ground state.", "r²SCAN can give a metal moments that are too large, or that the real one lacks, and can choose the wrong order."], "caution": "Some of these results are doubtful; see the notes after them.", "values": {"sites": {"Zr1": {"Vzz_1e21_V_per_m2": -0.64, "asymmetry": 0.0, "isotope": "91Zr", "quadrupole_coupling_size_MHz": 2.71, "highest_NQR_line_MHz": 0.812}, "Zr2": {"Vzz_1e21_V_per_m2": 0.93, "asymmetry": 0.0, "isotope": "91Zr", "quadrupole_coupling_size_MHz": 3.94, "highest_NQR_line_MHz": 1.18}, "Cu": {"Vzz_1e21_V_per_m2": -1.94, "asymmetry": 0.0, "Vzz_axis": "along c", "isotope": "63Cu", "quadrupole_coupling_size_MHz": 10.3, "highest_NQR_line_MHz": 5.17}, "Zn1": {"Vzz_1e21_V_per_m2": 3.86, "asymmetry": 0.0, "isotope": "67Zn", "quadrupole_coupling_size_MHz": 11.4, "highest_NQR_line_MHz": 3.42}, "Zn2": {"Vzz_1e21_V_per_m2": 2.07, "asymmetry": 0.49, "isotope": "67Zn", "quadrupole_coupling_size_MHz": 6.12, "highest_NQR_line_MHz": 1.76}}}, "structure": {"cell": {"a": 5.128, "c": 24.55}, "sites": [["Zr", "3a", 0, 0, 0], ["Zr", "6c", 0, 0, 0.1428], ["Cu", "6c", 0, 0, 0.3345], ["Zn", "3b", 0, 0, 0.5], ["Zn", "18h", 0.1641, 0.8359, 0.2517]], "relaxed_in": "r²SCAN", "starting_structure": "a calculated one from the Alexandria database"}, "ground_state": {"method": "r²SCAN", "program": "dft", "energy_above_hull_meV_per_atom": 18, "magnetic_order": "ferromagnetic"}, "notes_on_the_results": {"notes": ["By Löwdin's projections, Cu's d orbitals hold 9.77 electrons, and dxy + dx²−y² − (dxz + dyz)/2 − dz² is −0.02, with z along the axis of Vzz. These counts move charge from anions to cations, so they compare only between sites with like neighbours, and to about 0.03 electron. A positive imbalance makes Vzz more positive, but uneven p orbitals, which aren't counted, often outweigh it.", "At Zr1, Zr2, Zn1 and Zn2, a coarser mesh of k-points may change the gradient by up to a quarter, or by 0.04 × 10²¹ V/m² where it is small."]}, "run_times": {"this_property": ["r²SCAN single point with electric field gradients, 2 runs (12 atoms, spin-polarised): 28 s (500 k-points) and 52 s (1,323 k-points) on 16 vCPUs (AMD EPYC).", "r²SCAN single point (12 atoms, 784 k-points, spin-polarised): 53 s on 16 vCPUs (AMD EPYC).", "Together these used 35 vCPU-minutes."]}}